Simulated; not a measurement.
{"formula": "Li2La3Pb4", "space_group": "C2/m", "property": "orbital make-up of the electronic states", "method": {"name": "r²SCAN, with Löwdin's projections of the states", "program": "our DFT code", "known_error": "In our tests on 61 crystals, our DFT code and VASP agreed within 0.05 eV on a centre and 1 point on a share nine times in ten, but another choice of orbitals often changes a share by 10 to 60% of itself, and typically moves a centre by 0.1 eV, or by 0.3 for an early metal's d and 0.7 for a metal's p."}, "notes": ["Our DFT code projects the states on free atoms' orbitals, made orthogonal by Löwdin's method, and our own script averages over energy, so counts and shares are approximate.", "A shell's centre is the mean energy of the middle 80% of its filled states, over all its element's atoms, and its marks are the means around their 10% and 90% points. Its count includes its share of the bonds, so a formally empty shell has one too.", "Energies are from the Fermi level, and states are counted down to −12 eV, or −17 for La 5d, Pb 6s and Pb 6p. A shell may have gaps between its marks, so its centre is a mean and needn't be a level. Weight in a distant band can pull a mark far out, and the centre too.", "Densities of states are of both spins, and are converged to about 5%, except beside narrow peaks and in dips. Those at the Fermi level are averaged over about 0.1 eV, so beside a steep edge they take in its tail.", "The rest of the states lies in shells that aren't named, such as most elements' outer s, or in no orbital, as between the atoms. Most metals' empty p shells aren't projected on, so their neighbours' counts and shares take in part of that weight.", "The d shell of La is wide enough to take in part of the neighbours' states, so its weight in the filled states and at the Fermi level can be too high.", "The f shell of La is empty in the free atom, so its count is mixed in from other states, and its weight in the filled states and at the Fermi level depends much on the projection.", "These states are calculated without spin–orbit coupling, which would split Pb 6p."], "values": {"filled_shells": {"La 5d": {"electrons_per_atom": 2.1, "centre_eV": -1.72, "lower_mark_eV": -6.6, "upper_mark_eV": -0.3}, "La 4f": {"electrons_per_atom": 0.1, "centre_eV": -1.2, "lower_mark_eV": -3.9, "upper_mark_eV": -0.2}, "Pb 6s": {"electrons_per_atom": 1.5, "centre_eV": -8.52, "lower_mark_eV": -9.7, "upper_mark_eV": -6.6}, "Pb 6p": {"electrons_per_atom": 2.9, "centre_eV": -1.8, "lower_mark_eV": -3.6, "upper_mark_eV": -0.7}}, "states_at_the_fermi_level_per_eV_per_atom": 0.43, "mean_states_per_eV_per_atom_in_ranges_from_the_fermi_level": {"−1.5 to 0 eV": 0.67, "−0.3 to 0 eV": 0.44, "0 to 0.3 eV": 0.36, "0 to 1.5 eV": 0.7}, "shares_at_the_fermi_level_percent": {"La 5d": 60, "Pb 6p": 29, "La 4f": 5, "Pb 6s": 2, "the rest": 5}, "states_at_the_fermi_level_per_eV_per_atom_of_its_element": {"La 5d": 0.77, "La 4f": 0.06, "Pb 6s": 0.016, "Pb 6p": 0.28}}, "structure": {"cell": {"a": 12.098, "b": 4.787, "c": 9.266, "beta": 106.92}, "sites": [["Li", "4i", 0.3138, 0, 0.6343], ["La", "2a", 0, 0, 0], ["La", "4i", 0.3692, 0, 0.3122], ["Pb", "4i", 0.0791, 0, 0.3895], ["Pb", "4i", 0.2966, 0, 0.9255]], "relaxed_in": "r²SCAN", "starting_structure": "a calculated one from the Open Quantum Materials Database"}, "ground_state": {"method": "r²SCAN", "program": "our DFT code", "energy_above_hull_meV_per_atom": 17, "magnetic_order": "none"}, "notes_on_the_results": {"notes": ["Within 1.5 eV of the Fermi level the density of states, per eV and atom and averaged over about 0.1 eV, is highest (2.15) at the upper end of that range. Within 1.5 eV of the Fermi level it is lowest (0.30) at +0.80 eV."]}, "run_times": {"this_property": ["Our DFT code, r²SCAN single point with density of states (9 atoms, 256 k-points, 1,800-point k-mesh for the density of states): 72 s on 16 vCPUs (Intel Xeon)."]}}